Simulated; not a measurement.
{"material": "amorphous Zr₀.₉Al₀.₁O₁.₉₅ on 3C-SiC", "family": "amorphous insulators on silicon, germanium and other cubic channels", "design": {"channel": "3C-SiC", "host": "Zr", "guest": "Al", "share": 0.1, "nitrogen": 0}, "what": "one cell of amorphous Zr₀.₉Al₀.₁O₁.₉₅", "formula": "Al4Zr31O68", "method": "Quenched from the melt with the learned potential PET-MAD, which also gave the vibrations, and relaxed with its cell in r²SCAN (our DFT code). The gap with vibrations is from one snapshot, so its difference from the gap at rest is noisy. A gap is at Γ. It passes over one filled level for every 20 anions, and up to as many empty ones that are spread over fewer than ten atoms. The optical permittivity is from r²SCAN in VASP.", "check_against_measurements": {"summary": "This method failed its check, against internal photoemission from one group on 12 channels and photoemission from seven groups on silicon. Between channels, a change in the insulator's conduction edge over the channel's valence edge was 0.68 eV off (root mean square), where 0.5 was allowed and predicting no change gives 0.70. A change of insulator was 0.69 eV off for electrons, against 0.64, and 0.87 for holes, against 0.92. Without silica, both were about twice as far off as predicting no change. Against internal photoemission, the conduction edges of insulators other than silica lay 0.5 eV too low on silicon, on average, and 0.5 eV too high on germanium. Barriers for holes were 0.7 eV too high on average, and Al₂O₃'s and HfO₂'s on silicon 0.9 to 2.3 eV too high. Nine of the alloy channels weren't compared, SiGe among them. The channel's gap, which the barrier for electrons subtracts, is unchecked, as are the density, the permittivity and the bonds.", "properties": {}}, "caveats": ["By our own rule, a cell is partly crystallised if its cations' strongest Bragg peak is over half a perfect crystal's. Glassy ones have 0.15 to 0.4 of it, and some lie between.", "The hybrid's gaps of these glasses can miss those of real films by about 2 eV either way. Silica's is 9.9 eV against a measured 8.9 (Afanas'ev and Stesmans, 2000)."], "quench_ps": 13.8, "partly_crystallised": false, "density_g_cm3": 4.949, "optical_permittivity_zz": 4.291, "gap_ev": {"r2scan": 4.266, "hse06": 5.339, "dielectric_dependent_pbe0": 5.947, "dielectric_dependent_pbe0_with_vibrations": 5.422}, "cations": {"Al": {"anions_around": 4.75, "median_bond_angstrom": 1.832}, "Zr": {"anions_around": 6.258, "median_bond_angstrom": 2.121}}, "largest_force_left_ev_angstrom": 0.035, "structure_from_learned_potential": {"lattice_angstrom": [[11.06, 0.0, 0.0], [0.0, 11.06, 0.0], [0.0, 0.0, 11.06]], "sites_fractional": [["O", 0.2611, 0.7683, 0.4222], ["Zr", 0.2621, 0.9602, 0.2316], ["Zr", 0.6642, 0.7567, 0.5561], ["Zr", 0.0701, 0.5028, 0.9324], ["O", 0.5528, 0.7258, 0.0433], ["O", 0.003, 0.6188, 0.5476], ["O", 0.287, 0.0098, 0.5953], ["Zr", 0.9772, 0.0335, 0.7045], ["Zr", 0.4548, 0.9605, 0.5523], ["Zr", 0.0181, 0.754, 0.1627], ["O", 0.1466, 0.0171, 0.3604], ["O", 0.9408, 0.3778, 0.5408], ["Zr", 0.1577, 0.2794, 0.7783], ["Zr", 0.4801, 0.1358, 0.3225], ["O", 0.9948, 0.3765, 0.7883], ["O", 0.6404, 0.9357, 0.6229], ["O", 0.8388, 0.6614, 0.2217], ["O", 0.3753, 0.5758, 0.5903], ["Zr", 0.6337, 0.685, 0.21], ["O", 0.4516, 0.4799, 0.3366], ["Zr", 0.5443, 0.4571, 0.973], ["Al", 0.2797, 0.0286, 0.7589], ["O", 0.7278, 0.2714, 0.4435], ["O", 0.1176, 0.1466, 0.652], ["O", 0.6431, 0.865, 0.894], ["O", 0.8121, 0.4745, 0.3596], ["O", 0.3919, 0.8993, 0.0839], ["Zr", 0.9124, 0.2959, 0.3787], ["O", 0.5562, 0.4158, 0.5435], ["Zr", 0.5721, 0.9264, 0.0721], ["O", 0.0296, 0.9158, 0.5482], ["O", 0.7572, 0.1239, 0.738], ["Zr", 0.8477, 0.2779, 0.8718], ["O", 0.7873, 0.3105, 0.2098], ["O", 0.4157, 0.708, 0.8767], ["O", 0.4923, 0.7893, 0.5014], ["O", 0.5932, 0.0838, 0.9672], ["Zr", 0.3108, 0.6073, 0.7632], ["O", 0.2017, 0.7902, 0.1673], ["O", 0.2045, 0.4677, 0.7922], ["O", 0.829, 0.1474, 0.0281], ["O", 0.0133, 0.5874, 0.0882], ["Zr", 0.723, 0.118, 0.5406], ["O", 0.9192, 0.8753, 0.768], ["O", 0.671, 0.3218, 0.9541], ["O", 0.2371, 0.4924, 0.4106], ["Al", 0.4106, 0.4034, 0.1928], ["O", 0.3474, 0.2393, 0.4138], ["O", 0.661, 0.5082, 0.1469], ["Al", 0.5811, 0.7161, 0.8768], ["O", 0.9377, 0.1292, 0.2772], ["O", 0.0083, 0.8613, 0.0113], ["Zr", 0.3625, 0.4004, 0.5151], ["O", 0.1879, 0.7278, 0.6958], ["O", 0.1463, 0.9484, 0.7946], ["O", 0.7472, 0.0128, 0.4043], ["O", 0.9034, 0.407, 0.9929], ["O", 0.4422, 0.3071, 0.0501], ["O", 0.987, 0.1555, 0.8443], ["Zr", 0.6367, 0.4214, 0.3714], ["O", 0.1973, 0.6604, 0.9416], ["O", 0.5451, 0.3022, 0.2517], ["O", 0.9835, 0.6158, 0.8144], ["O", 0.353, 0.1181, 0.1891], ["O", 0.2755, 0.1548, 0.8626], ["Zr", 0.353, 0.7129, 0.0616], ["Zr", 0.9217, 0.9682, 0.3951], ["Zr", 0.1182, 0.762, 0.526], ["Zr", 0.3962, 0.657, 0.4063], ["O", 0.1033, 0.2708, 0.4017], ["O", 0.6332, 0.6341, 0.3946], ["Zr", 0.8595, 0.4788, 0.1571], ["Zr", 0.9661, 0.0537, 0.1109], ["O", 0.4426, 0.9956, 0.752], ["Zr", 0.9178, 0.497, 0.6661], ["O", 0.9105, 0.1109, 0.5344], ["Zr", 0.6184, 0.0149, 0.803], ["O", 0.7658, 0.5923, 0.5898], ["O", 0.0071, 0.4204, 0.2623], ["Zr", 0.0585, 0.7932, 0.8461], ["O", 0.1528, 0.3301, 0.9699], ["O", 0.3955, 0.9774, 0.3687], ["Zr", 0.2009, 0.1444, 0.4856], ["O", 0.4695, 0.4639, 0.8025], ["O", 0.5353, 0.1173, 0.5053], ["O", 0.2582, 0.3525, 0.1958], ["O", 0.6581, 0.5732, 0.8879], ["O", 0.5913, 0.6925, 0.7111], ["O", 0.7663, 0.3988, 0.7399], ["Zr", 0.6225, 0.5036, 0.7017], ["O", 0.681, 0.8528, 0.1906], ["O", 0.023, 0.7448, 0.354], ["O", 0.1468, 0.0766, 0.1036], ["Zr", 0.667, 0.2165, 0.1051], ["Zr", 0.8763, 0.6427, 0.4121], ["Al", 0.1577, 0.3935, 0.3124], ["O", 0.5991, 0.0723, 0.1973], ["O", 0.9291, 0.9116, 0.2169], ["O", 0.4076, 0.5308, 0.085], ["O", 0.2751, 0.3009, 0.6311], ["O", 0.8163, 0.8042, 0.4655], ["O", 0.4425, 0.713, 0.2422], ["Zr", 0.2726, 0.2166, 0.0477]]}, "structure_after_r2scan": {"lattice_angstrom": [[10.956, -0.115, -0.189], [-0.115, 11.208, -0.247], [-0.189, -0.247, 11.004]], "sites_fractional": [["O", 0.2616, 0.7678, 0.4337], ["Zr", 0.2674, 0.9676, 0.2213], ["Zr", 0.6674, 0.7597, 0.5663], ["Zr", 0.0703, 0.5021, 0.9338], ["O", 0.5566, 0.7268, 0.0484], ["O", 0.9992, 0.6217, 0.5494], ["O", 0.2866, 0.004, 0.5781], ["Zr", 0.9889, 0.021, 0.7035], ["Zr", 0.4551, 0.9562, 0.5438], ["Zr", 0.0184, 0.7549, 0.1683], ["O", 0.1606, 0.0252, 0.3504], ["O", 0.9455, 0.3726, 0.5377], ["Zr", 0.1571, 0.2837, 0.7766], ["Zr", 0.4933, 0.1369, 0.3269], ["O", 0.9931, 0.3766, 0.7861], ["O", 0.6385, 0.9341, 0.6315], ["O", 0.8347, 0.6605, 0.2195], ["O", 0.3809, 0.5767, 0.591], ["Zr", 0.6345, 0.6847, 0.2138], ["O", 0.4548, 0.48, 0.3372], ["Zr", 0.5438, 0.4543, 0.9703], ["Al", 0.272, 0.0369, 0.7433], ["O", 0.727, 0.2728, 0.4387], ["O", 0.136, 0.1332, 0.6583], ["O", 0.6418, 0.8689, 0.9028], ["O", 0.8174, 0.4738, 0.3577], ["O", 0.3962, 0.8939, 0.0849], ["Zr", 0.9134, 0.2991, 0.3679], ["O", 0.5578, 0.4145, 0.5445], ["Zr", 0.577, 0.9257, 0.0802], ["O", 0.0298, 0.9218, 0.5351], ["O", 0.7254, 0.1447, 0.749], ["Zr", 0.8419, 0.2775, 0.8629], ["O", 0.7925, 0.3107, 0.201], ["O", 0.4176, 0.7057, 0.8786], ["O", 0.4983, 0.7835, 0.4981], ["O", 0.5769, 0.0818, 0.9745], ["Zr", 0.3089, 0.6077, 0.7602], ["O", 0.2034, 0.7928, 0.1698], ["O", 0.2014, 0.4702, 0.79], ["O", 0.8263, 0.1368, 0.0273], ["O", 0.0133, 0.5889, 0.0903], ["Zr", 0.7178, 0.1386, 0.5542], ["O", 0.9237, 0.865, 0.7595], ["O", 0.6702, 0.3203, 0.9496], ["O", 0.2411, 0.4928, 0.4074], ["Al", 0.4166, 0.4032, 0.1896], ["O", 0.3537, 0.2376, 0.4134], ["O", 0.6578, 0.5049, 0.1446], ["Al", 0.5844, 0.7172, 0.883], ["O", 0.9246, 0.1243, 0.2863], ["O", 0.0065, 0.8602, 0.014], ["Zr", 0.3651, 0.4008, 0.5145], ["O", 0.1861, 0.7252, 0.6982], ["O", 0.1497, 0.9447, 0.7911], ["O", 0.7243, 0.0191, 0.4176], ["O", 0.9052, 0.4056, 0.9904], ["O", 0.4483, 0.3063, 0.0487], ["O", 0.9795, 0.1578, 0.8302], ["Zr", 0.6386, 0.4256, 0.3766], ["O", 0.1981, 0.661, 0.9441], ["O", 0.5479, 0.3019, 0.2534], ["O", 0.9837, 0.6143, 0.8168], ["O", 0.3639, 0.1203, 0.1826], ["O", 0.2761, 0.1594, 0.8592], ["Zr", 0.3541, 0.7096, 0.0641], ["Zr", 0.8938, 0.972, 0.4001], ["Zr", 0.1149, 0.7672, 0.5275], ["Zr", 0.3879, 0.6525, 0.4067], ["O", 0.1058, 0.2698, 0.3925], ["O", 0.6484, 0.6312, 0.3957], ["Zr", 0.8588, 0.4786, 0.1531], ["Zr", 0.9602, 0.0482, 0.1158], ["O", 0.4343, 0.9964, 0.7459], ["Zr", 0.9208, 0.4966, 0.6619], ["O", 0.9002, 0.1038, 0.555], ["Zr", 0.6073, 0.0157, 0.8086], ["O", 0.7668, 0.592, 0.5938], ["O", 0.0098, 0.4184, 0.2561], ["Zr", 0.0605, 0.7897, 0.8486], ["O", 0.1586, 0.3344, 0.9659], ["O", 0.41, 0.9752, 0.3566], ["Zr", 0.2047, 0.1496, 0.4826], ["O", 0.47, 0.4622, 0.7965], ["O", 0.5305, 0.1198, 0.5175], ["O", 0.2629, 0.3491, 0.1936], ["O", 0.6596, 0.5749, 0.8929], ["O", 0.5971, 0.6949, 0.7181], ["O", 0.767, 0.4007, 0.7347], ["Zr", 0.626, 0.5093, 0.7061], ["O", 0.6773, 0.8537, 0.2103], ["O", 0.0253, 0.7306, 0.3546], ["O", 0.1413, 0.0829, 0.0992], ["Zr", 0.6603, 0.2175, 0.0996], ["Zr", 0.8697, 0.6446, 0.4123], ["Al", 0.1602, 0.3901, 0.3066], ["O", 0.6112, 0.0769, 0.2012], ["O", 0.9288, 0.9089, 0.2245], ["O", 0.4076, 0.5268, 0.0807], ["O", 0.2661, 0.3076, 0.6226], ["O", 0.8149, 0.8081, 0.4699], ["O", 0.4404, 0.7049, 0.2459], ["Zr", 0.272, 0.2146, 0.0449]]}, "run_times": ["r²SCAN and HSE06 on the channel's crystal in our DFT code (8 atoms): 9 s on 16 vCPUs (AMD EPYC).", "melt, quench and vibrations of the glass with PET-MAD, 6 runs (103 atoms): 2,084 to 2,220 s each on 4 vCPUs (AMD EPYC).", "r²SCAN relaxation of the glass in our DFT code, 6 runs (103 atoms): 127 to 911 s each on 16 vCPUs (AMD EPYC, Intel Xeon).", "levels of the glass in our DFT code, once with HSE06 and twice with dielectric-dependent PBE0, 6 runs (103 atoms): 203 to 425 s each on 16 vCPUs (AMD EPYC, Intel Xeon).", "melt and quench of the insulator on the channel with PET-MAD, 10 runs (221 atoms): 503 to 1,249 s each on 16 vCPUs (AMD EPYC, Intel Xeon).", "r²SCAN relaxation of the stack in our DFT code, 10 runs (221 atoms): 75 to 328 s each on 16 vCPUs (AMD EPYC, Intel Xeon)."]}